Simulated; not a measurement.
{"formula": "Cu2MgSnTe4", "space_group": "I-42m", "property": "Seebeck coefficient against doping and temperature", "of": {"carriers": "electrons"}, "method": {"name": "Boltzmann equation at a constant relaxation time, on r²SCAN's bands with spin–orbit coupling and without rVV10", "program": "The DFT code and BoltzTraP2 26.3.1", "known_error": "In our tests on 18 doped crystals with gaps under 1 eV in r²SCAN, it missed 76 measured coefficients by 24 μV/K in the median, and nine in ten by under 100."}, "notes": ["BoltzTraP2 interpolated the bands from 159 k-points that symmetry leaves distinct, and misses further points near the edges by about 1 meV.", "The undoped values hang on the gap, and the coefficient above all on the assumption that electrons and holes have the same relaxation time. At 300 K they hold only for a perfect crystal, since a real one's defects can outnumber so few carriers.", "Each mass is that of one parabolic band with as many electrons and the same conductivity or Seebeck coefficient. Those are of the electrons alone, and count the undoped crystal's own among them.", "The values without an axis are for grains of all orientations side by side.", "While one sign of carrier conducts, the coefficient depends on how the relaxation time changes with energy, and not on its length. The second set of values has scattering in proportion to the density of states, which in doped crystals missed measurements by more, nearly always falling short, and sometimes had the wrong sign.", "Doping only moves the Fermi level in the static crystal's bands, which is crude at 10²¹ per cm³. Phonon drag and polarons are left out, and whether the crystal can be so doped or so heated isn't calculated.", "The remaining notes are on the crystal's structure and ground state.", "The ground state's two gaps alone don't show whether spin–orbit coupling has inverted the bands.", "r²SCAN+rVV10 puts Cu's and Ag's filled d levels too high, so such a compound's gap is typically 0.6 to 1.1 eV too narrow, and can close.", "With spin–orbit coupling a gap in r²SCAN+rVV10 is usually too narrow, unless the bands are inverted, so it needn't be nearer the real one than the gap without."], "caution": "Some of these results are doubtful; see the notes after them.", "values": {"net_doping_per_cm3": [1e+18, 1e+19, 1e+20, 1e+21], "seebeck_coefficient_microvolt_per_K": {"300 K": [-387, -207, -74, -36], "600 K": [-136, -272, -145, -67], "900 K": [-38, -115, -196, -89]}, "seebeck_coefficient_with_scattering_by_density_of_states_microvolt_per_K": {"300 K": [-247, -110, -24, 19], "600 K": [-174, -188, -59, 29], "900 K": [-82, -114, -96, 18]}, "seebeck_coefficient_by_axis_microvolt_per_K": {"a": {"300 K": [-393, -211, -78, -40], "600 K": [-162, -283, -154, -74], "900 K": [-71, -145, -208, -97]}, "c": {"300 K": [-374, -197, -64, -8], "600 K": [-73, -242, -118, -23], "900 K": [47, -31, -150, -39]}}, "conductivity_over_relaxation_time_1e18_per_ohm_m_s": {"300 K": [0.11, 1.0, 7.8, 33], "600 K": [0.37, 0.88, 6.5, 31], "900 K": [1.5, 1.6, 5.3, 28]}, "conductivity_over_relaxation_time_by_axis_1e18_per_ohm_m_s": {"a": {"300 K": [0.11, 1.1, 8.6, 43], "600 K": [0.4, 0.96, 7.4, 40], "900 K": [1.6, 1.8, 6.2, 36]}, "c": {"300 K": [0.1, 0.9, 6.1, 12], "600 K": [0.33, 0.71, 4.8, 12], "900 K": [1.3, 1.3, 3.5, 11]}}, "undoped_seebeck_coefficient_microvolt_per_K": {"300 K": -177, "600 K": -78, "900 K": -28}, "undoped_seebeck_coefficient_with_scattering_by_density_of_states_microvolt_per_K": {"300 K": -344, "600 K": -150, "900 K": -77}, "undoped_seebeck_coefficient_by_axis_microvolt_per_K": {"a": {"300 K": -199, "600 K": -106, "900 K": -62}, "c": {"300 K": -131, "600 K": -13, "900 K": 57}}, "undoped_conductivity_over_relaxation_time_1e18_per_ohm_m_s": {"300 K": 0.0099, "600 K": 0.35, "900 K": 1.5}, "undoped_conductivity_over_relaxation_time_by_axis_1e18_per_ohm_m_s": {"a": {"300 K": 0.01, "600 K": 0.37, "900 K": 1.6}, "c": {"300 K": 0.0095, "600 K": 0.32, "900 K": 1.3}}, "undoped_carriers_of_each_sign_per_cm3": {"300 K": 5.9e+16, "600 K": 2.7e+18, "900 K": 1.4e+19}, "fermi_level_above_the_conduction_band_bottom_eV": {"300 K": [-0.04, 0.03, 0.15, 0.37], "600 K": [-0.1, -0.03, 0.12, 0.35], "900 K": [-0.11, -0.08, 0.06, 0.32]}, "conductivity_mass_in_electron_masses": {"300 K": [0.26, 0.28, 0.36, 0.86], "600 K": [0.35, 0.36, 0.43, 0.91], "900 K": [0.49, 0.49, 0.55, 1.0]}, "seebeck_mass_in_electron_masses": {"300 K": [0.45, 0.47, 0.55, 1.2], "600 K": [0.55, 0.55, 0.63, 1.1], "900 K": [0.68, 0.68, 0.74, 1.0]}, "highest_power_factor_over_relaxation_time_1e10_W_per_m_K2_s": {"300 K": 5.0, "600 K": 14, "900 K": 25}, "doping_at_that_power_factor_per_cm3": {"300 K": 3e+19, "600 K": 8e+20, "900 K": 4e+20}, "seebeck_coefficient_at_that_power_factor_microvolt_per_K": {"300 K": -131, "600 K": -73, "900 K": -128}, "with_a_coefficient_of_at_least_100_microvolt_per_K": {"highest_power_factor_over_relaxation_time_1e10_W_per_m_K2_s": {"600 K": 14}, "doping_at_that_power_factor_per_cm3": {"600 K": 2e+20}, "seebeck_coefficient_at_that_power_factor_microvolt_per_K": {"600 K": -120}}, "gap_of_these_bands_eV": 0.26}, "structure": {"cell": {"a": 6.197, "c": 12.299}, "sites": [["Cu", "4d", 0, 0.5, 0.25], ["Mg", "2a", 0, 0, 0], ["Sn", "2b", 0, 0, 0.5], ["Te", "8i", 0.2497, 0.2497, 0.1405]], "relaxed_in": "r²SCAN+rVV10", "starting_structure": "a calculated one from the Open Quantum Materials Database"}, "ground_state": {"method": "r²SCAN+rVV10", "program": "dft", "energy_above_hull_meV_per_atom": 28, "magnetic_order": "none"}, "notes_on_the_results": {"notes": ["The undoped crystal's own electrons and holes change the coefficient by 10 μV/K or more up to 10¹⁹ per cm³ at 600 K and up to 10²⁰ at 900 K, and the second set's often at heavier doping and lower temperature too. Those values hang on the gap, and on giving electrons and holes the same relaxation time. r²SCAN usually makes a gap too narrow. HSE06 gives these bands a gap of 0.75 eV.", "The bands have a gap of 0.26 eV, against a gap of 0.41 eV without spin–orbit coupling.", "Within 0.3 eV of their bottom, the conduction bands have minima at Γ (one valley), at the zone-boundary point k = (0.5, 0.5, 0) (2 valleys, 0.02 eV higher) and at the zone-boundary point k = (0, 0, 1) (one valley, 0.25 eV higher). Here k is in the reciprocal axes of the conventional cell. Valleys with a barrier of under 15 meV between them count as one.", "The highest power factor is sought among the dopings of 10¹⁷ to 10²¹ per cm³ that give the coefficient the carriers' own sign, and leave the Fermi level within 0.5 eV of the gap. At 600 K its coefficient is under 100 μV/K in size, so the carriers' own conduction of heat would leave a poor thermoelectric."]}, "run_times": {"this_property": ["r²SCAN single point, 2 runs (8 atoms): 11 s (144 k-points) and 16 s (36 k-points) on 4 vCPUs (AMD EPYC).", "r²SCAN single point with band energies, 2 runs (8 atoms, 5×5×5 k-mesh): 14 s (bands at 7 k-points) and 23 s (bands at 61 k-points) on 4 vCPUs (AMD EPYC).", "r²SCAN+SOC single point with band energies, 4 runs (8 atoms, 75 k-points): from 16 s (bands at 22 k-points) to 47 s (bands at 83 k-points) on 16 vCPUs (AMD EPYC), summing to 1.9 min.", "BoltzTraP2, band interpolation and Boltzmann transport (8 atoms, 10 bands, 159 irreducible k-points): 10 s on 4 vCPUs (AMD EPYC).", "BoltzTraP2, band interpolation and search for valleys (8 atoms, 10 bands, 159 irreducible k-points): 8 s on 4 vCPUs (AMD EPYC).", "Together these used 36 vCPU-minutes."]}}